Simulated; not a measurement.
{"reaction": "[Cd(C₂H₇NO)(H₂O)₄]²⁺ + C₂H₇NO ⇌ [Cd(C₂H₇NO)₂(H₂O)₂]²⁺ + 2 H₂O", "what": "Binding of C₂H₇NO, to give Cd(II) with 2 × ethanolamine, at a net charge of +2", "ligand": {"name": "ethanolamine", "as_a_neutral_molecule": "C₂H₇NO", "SMILES_without_its_movable_protons,_and_with_its_donors_numbered": "[NH2:1]CC[O-:2]"}, "about": "An equilibrium in water at 25 °C and infinite dilution, of the sort that decides what wet etches, cleans and polishes dissolve and keep in solution. A complex here has one central atom, and is given in its lowest form found, with whatever number of bound waters that has. Ions and ligands are crossed to fill series, so many of these species would really precipitate, polymerise or react further, or form too slowly to be seen, and none of that is considered.", "series": ["Binding of C₂H₇NO, to give M(II) with 2 × ethanolamine, at a net charge of +2", "Binding of L, with a charge of 0, to give Cd(II) with 2 × L, at a net charge of +2", "Binding of C₂H₇NO, to give Cd(II) with n × ethanolamine, at a net charge of +2"], "method": {"solvent": "There are two models of the water, both inside a continuum. The fuller one gives each solute 12 explicit outer waters, beyond any that are bound to its centre. The other has no outer waters. The continuum has no hydrogen bonds, and hydrates small or highly charged ions too weakly, so without outer waters a reaction that neutralises charge is often too favourable by many powers of ten.", "structures": "The learned potential OrbMol-v2, with a cheap continuum and corrections from DFT, searched the number of bound waters, the donors, the protons' places, the shape and the conformation. The lowest forms were then relaxed in B3LYP-D4 by PySCF, in C-PCM water with SMD's radii, with def2-SVP on H to F, def2-TZVP on heavier atoms (less the main groups' f functions), and diffuse functions on N, chalcogens and halogens. They were ranked by their free energy in ωB97M-V, the main method, less 8 kJ/mol for each bound water, which is our estimate of its gain from outer waters. The lowest was given outer waters, as were any close second and any likely form with one or two more bound waters, which may last only among outer ones. The lowest of those was then taken, by that method and the potential's vibrations, or by DFT's own where those were in doubt. It's used in every method. The model with no outer waters uses the form from which that cluster was begun, which needn't be its own lowest. Except under its clusters, a species is described below as it is with no outer waters.", "outer_waters": "The learned potential searched about 250 arrangements of the outer waters on that form, and B3LYP-D4 relaxed the whole of the likeliest cluster in which the solute keeps its protons and ligands. Its vibrations are from one-sided differences of DFT's forces, less the potential's estimate of their anharmonic error. A solute X has the chemical potential of X(H₂O)₁₂, less that of (H₂O)₁₂ at a twelfth of the liquid's concentration. One minimum so stands for the liquid's many arrangements. Bound waters may come off as it relaxes, which leaves more than 12 outer ones, and those further ones are subtracted at water's own chemical potential. The solute's conformation isn't searched again among the waters, so it may keep an inner hydrogen bond that they would really open. A free ligand, or an ion with only water's ligands, usually has the mean of two or three independent searches. Any CCSD(T) value with outer waters is ωB97M-V's, plus what CCSD(T) changes in the reaction without them, in which each proton is for this counted as H₃O⁺ less H₂O. There is none if a species has another form among the waters.", "free_energies": "All methods share the terms for nuclear motion: a rigid rotor with B3LYP-D4's unscaled harmonic vibrations, from differences of its forces, with Grimme's free-rotor entropy for modes under about 100 cm⁻¹. Small imaginary wavenumbers, which waters' nearly free turns often give, count as real. The terms include the spin's multiplicity and the symmetry number, which for a complex and its clusters is that of its donors on the nearest ideal polyhedron, halved if it's chiral and its ligand isn't. A linear complex has the whole molecule's, if that is larger. Other forms, conformers and orbital degeneracy aren't counted. Solutes are at 1 mol/L, and water is the pure liquid.", "energies": "Final energies are single points by PySCF, in the def2-TZVPD basis with density fitting, in SMD's continuum of water at 25 °C, with SMD18's radii for Br and I and at least 2 Å for each metal. Elements past Kr have def2's scalar-relativistic core potentials, and there is no other relativity, no spin–orbit coupling and no counterpoise correction. The second continuum is C-PCM, with 1.2 times the van der Waals radii (1.32 Å for H, and at least 2.4 Å for metals) and no surface tensions. The values in a vacuum are on the same structures. There most ions with two or more negative charges don't bind their last electrons, which only the basis holds in. CCSD(T) is a composite estimate of its basis limit in a vacuum, with ωB97M-V's solvation energy added: Hartree–Fock in quadruple zeta, MP2's correlation extrapolated from triple and quadruple zeta (both by PySCF), and Psi4's DLPNO-CCSD(T) less its local MP2 in triple zeta, with its normal cut-offs, but for a tight one on pairs and looser ones on triples. The bases are jun-cc-pV(n+d)Z for H, B to F and Al to Cl, cc-pwCVnZ for the d block, and aug-cc-pwCVnZ less its highest diffuse shell for the heavier p block, with core potentials from Cu on. The d block's outer cores and the heavier p block's d shells are correlated, and other cores are frozen. On 14 small reactions of ours, the local approximation was 0.014 eV (0.6% of their mean size) from canonical CCSD(T) on average, and at most 0.04 eV (3%), and bound every complex a little too weakly.", "water": "With outer waters, a water molecule's chemical potential is the step from (H₂O)₁₂ to (H₂O)₁₃, by the means of about 16 searches of each. Without them, it's that of one molecule in the continuum, at 55.34 mol/L.", "properties": "Charges, spins and Wiberg's bond orders are of ωB97M-V's orbitals in SMD, in intrinsic atomic orbitals that are built on the free atoms' Hartree–Fock orbitals. The frontier levels are that calculation's too, where the lowest empty one is often a diffuse state, and the dipole is about the centre of mass.", "tests": "Of 464 species that were searched again with twice the starts, 13 came out over 14 kJ/mol lower with outer waters, which is 2.5 powers of ten in a constant, and 13 as much higher. The largest fall was 25 kJ/mol. Of 925 searches of outer waters on ions that had several, 1 ended over 25 kJ/mol above their middle one, or the lower of two. Such a stray is left out, but wouldn't be noticed in a complex with a ligand, which nearly always has only one. In 189 reactions with no outer waters, ωB97M-V/def2-QZVPPD was 2.9 kJ/mol from the main method on average (4.2% of their free energies' mean size). In 189 reactions with no outer waters, ωB97M-V by Psi4 was 0.9 kJ/mol from the main method on average (1.3% of their free energies' mean size).", "runs": "The runs below include those on rival forms, whose warnings needn't apply to the forms that are used."}, "results": [{"model": "with 12 outer waters", "equation": "[Cd(C₂H₇NO)(H₂O)₄]²⁺ + C₂H₇NO ⇌ [Cd(C₂H₇NO)₂(H₂O)₂]²⁺ + 2 H₂O", "known_error": "Against 553 binding constants that were measured, or follow from measured constants, ωB97M-V's values with 12 outer waters were 2.5 powers of ten off on average (50% of their mean size), with a mean error of +1.8. The other methods' average misses were: PBE0-D3(BJ) 3.3, r²SCAN-D4 2.9, CCSD(T) 2.5 (on 131). Between like-charged cases that differ only in the ion or the ligand, the 2741 changes were off by 67% of their measured mean size, and 92% of the 1754 of a power of ten or more had the right sign. Within one oxidation state, the 2708 changes were off by 67% of their measured mean size, and 92% of the 1736 of a power of ten or more had the right sign. The check of ωB97M-V, whose marks were 2 powers of ten, 50% and 85%, was missed. For the 172 with a ligand that we class, like this one, as binding by two donors, the mean error was +2.3, with a standard deviation of 1.8. For the 78 with this case's charges, the mean error was +2.4, with a standard deviation of 1.8. For the 25 with this ion, the mean error was +1.1, with a standard deviation of 2.6. Too few have this ligand to give an error for those.", "scatter": "Independent searches of one solute's outer waters scatter by about 6 kJ/mol, which here is a standard deviation of about 1.5 in the value.", "log₁₀ K of binding": {"ωB97M-V": 3.1, "PBE0-D3(BJ)": 3.5, "r²SCAN-D4": 2.4, "CCSD(T)": 3.7}, "agreement": "The 4 methods agree in sign, and span 1.3, or 42% of ωB97M-V's value. They share the structures and the model of the water, whose errors aren't in that spread."}, {"model": "with no outer waters", "equation": "[Cd(C₂H₇NO)(H₂O)₄]²⁺ + C₂H₇NO ⇌ [Cd(C₂H₇NO)₂(H₂O)₂]²⁺ + 2 H₂O", "known_error": "Against 553 binding constants that were measured, or follow from measured constants, ωB97M-V's values with no outer waters were 9.3 powers of ten off on average (185% of their mean size), with a mean error of +9.3. The other methods' average misses were: PBE0-D3(BJ) 10.0, r²SCAN-D4 10.1, LC-ωPBE-D3(BJ) 10.4, CCSD(T) 9.1 (on 188). Between like-charged cases that differ only in the ion or the ligand, the 2741 changes were off by 121% of their measured mean size, and 93% of the 1754 of a power of ten or more had the right sign. Within one oxidation state, the 2708 changes were off by 120% of their measured mean size, and 93% of the 1736 of a power of ten or more had the right sign. The check of ωB97M-V, whose marks were 2 powers of ten, 50% and 85%, was missed. For the 172 with a ligand that we class, like this one, as binding by two donors, the mean error was +9.8, with a standard deviation of 4.6. For the 78 with this case's charges, the mean error was +4.3, with a standard deviation of 3.5. For the 25 with this ion, the mean error was +6.9, with a standard deviation of 4.5. Too few have this ligand to give an error for those.", "log₁₀ K of binding": {"ωB97M-V": 5.6, "PBE0-D3(BJ)": 6.3, "r²SCAN-D4": 5.4, "LC-ωPBE-D3(BJ)": 7.0, "CCSD(T)": 6.3}, "agreement": "The 5 methods agree in sign, and span 1.6, or 29% of ωB97M-V's value. They share the structures and the model of the water, whose errors aren't in that spread.", "in_another_continuum": {"ωB97M-V in C-PCM": 7.0}}], "free_energy's_parts_kJ_per_mol": {"ωB97M-V energy in a vacuum": -63.3, "ωB97M-V SMD solvation": 30.5, "B3LYP-D4 nuclear motion, with spin and symmetry": 0.7, "total with no outer waters": -32.1, "ωB97M-V change to the model with outer waters": 14.3, "total with 12 outer waters": -17.8}, "species": [{"species": "[Cd(C₂H₇NO)(H₂O)₄]²⁺", "spin": "singlet", "coordination_number": 6, "shape": "octahedral", "opposite_each_other": ["H₂O and H₂O", "H₂O and alcohol OH of C₂H₇NO", "H₂O and amine N of C₂H₇NO"], "bonds_to_the_centre": [{"donor": "amine N of C₂H₇NO", "B3LYP-D4_lengths_Å": [2.284], "ωB97M-V_bond_orders": [0.2]}, {"donor": "alcohol OH of C₂H₇NO", "B3LYP-D4_lengths_Å": [2.423], "ωB97M-V_bond_orders": [0.08]}, {"donor": "H₂O", "B3LYP-D4_lengths_Å": [2.334, 2.342, 2.374, 2.374], "ωB97M-V_bond_orders": [0.11, 0.1, 0.09, 0.09]}], "ωB97M-V_charges_e": {"Cd": 1.57, "C₂H₇NO": 0.18, "H₂O, on average": 0.06}, "the_ligands'_movable_protons_are_on": {"alcohol O, bound to the centre": 1}, "most_positive_proton": {"on": "O", "ωB97M-V_charge_e": 0.434, "B3LYP-D4_bond_length_Å": 0.971}, "ωB97M-V_levels_eV": {"highest filled": -10.677, "lowest empty": 0.304}, "ωB97M-V_dipole_D": 4.14, "ωB97M-V_SMD_solvation_energy_kJ_per_mol": -847.2, "CCSD_T1_diagnostic": 0.01, "B3LYP-D4_zero_point_energy_kJ_per_mol": 514.9, "symmetry_number": 1, "searched": {"relaxations by the learned potential": 528, "constitutions ranked by DFT": 60, "forms that DFT began to relax": 13}, "other_forms": [{"form": "[Cd(C₂H₇NO)(H₂O)₅]²⁺", "spin": "singlet", "shape": "octahedral", "donors": {"amine N of C₂H₇NO": 1, "H₂O": 5}, "the_ligands'_movable_protons_are_on": {"alcohol O": 1}, "free_energy_above_it_with_no_outer_waters_kJ_per_mol": {"ωB97M-V": 17.5, "PBE0-D3(BJ)": 15.0, "r²SCAN-D4": 12.9, "LC-ωPBE-D3(BJ)": 21.5}}, {"form": "[Cd(C₂H₇NO)(H₂O)₃]²⁺", "spin": "singlet", "shape": "trigonal bipyramidal", "donors": {"amine N of C₂H₇NO": 1, "alcohol OH of C₂H₇NO": 1, "H₂O": 3}, "the_ligands'_movable_protons_are_on": {"alcohol O, bound to the centre": 1}, "free_energy_above_it_with_no_outer_waters_kJ_per_mol": {"ωB97M-V": 10.8, "PBE0-D3(BJ)": 8.1, "r²SCAN-D4": 14.1, "LC-ωPBE-D3(BJ)": 6.8}}], "forms_compared_with_outer_waters": {"about": "Each is from its own search, and as DFT left it. Their free energies are by ωB97M-V and the learned potential's vibrations, and are unsure by about 10 kJ/mol. ", "forms": [{"form": "[Cd(C₂H₇NO)(H₂O)₄]²⁺", "spin": "singlet", "shape": "octahedral", "donors": {"amine N of C₂H₇NO": 1, "alcohol OH of C₂H₇NO": 1, "H₂O": 4}, "the_ligands'_movable_protons_are_on": {"alcohol O, bound to the centre": 1}, "free_energy_kJ_per_mol": 0}, {"form": "[Cd(C₂H₇NO)(H₂O)₅]²⁺", "spin": "singlet", "shape": "octahedral", "donors": {"amine N of C₂H₇NO": 1, "H₂O": 5}, "the_ligands'_movable_protons_are_on": {"alcohol O": 1}, "free_energy_kJ_per_mol": 13}]}, "its_clusters_with_outer_waters": [{"hydrogen_bonds_given_to_the_outer_waters": 10, "hydrogen_bonds_taken_from_them": 5, "ωB97M-V_charge_on_them_e": 0.38, "B3LYP-D4_bonds_to_the_centre_Å": {"amine N of C₂H₇NO": [2.292], "alcohol OH of C₂H₇NO": [2.451], "H₂O": [2.333, 2.341, 2.374, 2.391]}, "ωB97M-V_chemical_potential_less_that_with_no_outer_waters_kJ_per_mol": -17.9}]}, {"species": "C₂H₇NO", "spin": "singlet", "the_ligands'_movable_protons_are_on": {"alcohol O": 1}, "most_positive_proton": {"on": "O", "ωB97M-V_charge_e": 0.397, "B3LYP-D4_bond_length_Å": 0.97}, "ωB97M-V_most_negative_donor's_charge_e": -0.72, "ωB97M-V_levels_eV": {"highest filled": -9.259, "lowest empty": 1.244}, "ωB97M-V_dipole_D": 1.69, "ωB97M-V_SMD_solvation_energy_kJ_per_mol": -39.8, "CCSD_T1_diagnostic": 0.0097, "B3LYP-D4_zero_point_energy_kJ_per_mol": 255.5, "symmetry_number": 1, "searched": {"relaxations by the learned potential": 132, "constitutions ranked by DFT": 2, "forms that DFT began to relax": 4}, "its_clusters_with_outer_waters": [{"hydrogen_bonds_given_to_the_outer_waters": 1, "hydrogen_bonds_taken_from_them": 3, "ωB97M-V_charge_on_them_e": -0.17, "ωB97M-V_chemical_potential_less_that_with_no_outer_waters_kJ_per_mol": 5.1}, {"hydrogen_bonds_given_to_the_outer_waters": 2, "hydrogen_bonds_taken_from_them": 3, "ωB97M-V_charge_on_them_e": -0.16, "ωB97M-V_chemical_potential_less_that_with_no_outer_waters_kJ_per_mol": 7.3}, {"hydrogen_bonds_given_to_the_outer_waters": 1, "hydrogen_bonds_taken_from_them": 2, "ωB97M-V_charge_on_them_e": -0.12, "ωB97M-V_chemical_potential_less_that_with_no_outer_waters_kJ_per_mol": 11.8}]}, {"species": "[Cd(C₂H₇NO)₂(H₂O)₂]²⁺", "spin": "singlet", "coordination_number": 6, "shape": "distorted octahedral", "opposite_each_other": ["H₂O and alcohol OH of C₂H₇NO", "H₂O and alcohol OH of C₂H₇NO", "amine N of C₂H₇NO and amine N of C₂H₇NO"], "bonds_to_the_centre": [{"donor": "amine N of C₂H₇NO", "B3LYP-D4_lengths_Å": [2.271, 2.273], "ωB97M-V_bond_orders": [0.2, 0.2]}, {"donor": "alcohol OH of C₂H₇NO", "B3LYP-D4_lengths_Å": [2.472, 2.472], "ωB97M-V_bond_orders": [0.06, 0.06]}, {"donor": "H₂O", "B3LYP-D4_lengths_Å": [2.389, 2.39], "ωB97M-V_bond_orders": [0.09, 0.09]}], "ωB97M-V_charges_e": {"Cd": 1.53, "C₂H₇NO, on average": 0.18, "H₂O, on average": 0.06}, "the_ligands'_movable_protons_are_on": {"alcohol O, bound to the centre": 2}, "most_positive_proton": {"on": "O", "ωB97M-V_charge_e": 0.431, "B3LYP-D4_bond_length_Å": 0.971}, "ωB97M-V_levels_eV": {"highest filled": -10.334, "lowest empty": 0.519}, "ωB97M-V_dipole_D": 3.41, "ωB97M-V_SMD_solvation_energy_kJ_per_mol": -794.8, "CCSD_T1_diagnostic": 0.0101, "B3LYP-D4_zero_point_energy_kJ_per_mol": 653.2, "symmetry_number": 1.0, "searched": {"relaxations by the learned potential": 220, "constitutions ranked by DFT": 32, "forms that DFT began to relax": 9}, "other_forms": [{"form": "[Cd(C₂H₇NO)₂(H₂O)₃]²⁺", "spin": "singlet", "shape": "octahedral", "donors": {"amine N of C₂H₇NO": 2, "alcohol OH of C₂H₇NO": 1, "H₂O": 3}, "the_ligands'_movable_protons_are_on": {"alcohol O, bound to the centre": 1, "alcohol O": 1}, "free_energy_above_it_with_no_outer_waters_kJ_per_mol": {"ωB97M-V": 14.6, "PBE0-D3(BJ)": 12.5, "r²SCAN-D4": 10.2, "LC-ωPBE-D3(BJ)": 19.0}}, {"form": "[Cd(C₂H₇NO)₂(H₂O)]²⁺", "spin": "singlet", "shape": "square pyramidal", "donors": {"amine N of C₂H₇NO": 2, "alcohol OH of C₂H₇NO": 2, "H₂O": 1}, "the_ligands'_movable_protons_are_on": {"alcohol O, bound to the centre": 2}, "free_energy_above_it_with_no_outer_waters_kJ_per_mol": {"ωB97M-V": 5.7, "PBE0-D3(BJ)": 3.5, "r²SCAN-D4": 8.1, "LC-ωPBE-D3(BJ)": 2.5}}], "B3LYP-D4_harmonic_wavenumbers_cm⁻¹": "28 36 38 40 49 60 67 91 112 114 118 162 165 195 226 235 246 299 309 352 366 367 388 403 411 461 474 492 495 605 612 873 873 885 887 999 1000 1016 1018 1070 1073 1095 1096 1165 1167 1230 1238 1288 1289 1324 1325 1392 1392 1438 1439 1454 1454 1470 1471 1571 1578 1582 1589 3039 3042 3058 3059 3099 3101 3118 3120 3482 3483 3554 3555 3752 3753 3784 3788 3828 3830", "B3LYP-D4_atoms_Å": "Cd 0.000 0.000 0.000; N -1.236 -0.011 -1.907; C -2.080 -1.223 -1.972; C -1.266 -2.466 -1.666; O -0.728 -2.337 -0.340; H -1.817 0.830 -1.943; H -0.614 0.034 -2.719; H -2.885 -1.114 -1.230; H -2.545 -1.337 -2.965; H -0.444 -2.577 -2.392; H -1.914 -3.355 -1.727; N 0.592 -0.341 2.166; C -0.387 0.280 3.083; C -1.808 -0.051 2.667; O -2.022 0.466 1.343; H 0.653 -1.349 2.339; H 1.527 0.037 2.334; H -0.233 -0.056 4.121; H -0.236 1.370 3.052; H -2.517 0.411 3.372; H -1.966 -1.142 2.669; O 2.086 -0.459 -1.072; O 0.652 2.298 0.009; H -0.040 -3.005 -0.199; H -2.812 0.058 0.955; H 2.839 -0.427 -0.459; H 2.103 -1.357 -1.441; H 1.004 2.583 -0.850; H -0.103 2.887 0.177", "forms_compared_with_outer_waters": {"about": "Each is from its own search, and as DFT left it. Their free energies are by ωB97M-V and the learned potential's vibrations, and are unsure by about 10 kJ/mol. ", "forms": [{"form": "[Cd(C₂H₇NO)₂(H₂O)₂]²⁺", "spin": "singlet", "shape": "octahedral", "donors": {"amine N of C₂H₇NO": 2, "alcohol OH of C₂H₇NO": 2, "H₂O": 2}, "the_ligands'_movable_protons_are_on": {"alcohol O, bound to the centre": 2}, "free_energy_kJ_per_mol": 0}, {"form": "[Cd(C₂H₇NO)₂(H₂O)₃]²⁺", "spin": "singlet", "shape": "octahedral", "donors": {"amine N of C₂H₇NO": 2, "alcohol OH of C₂H₇NO": 1, "H₂O": 3}, "the_ligands'_movable_protons_are_on": {"alcohol O, bound to the centre": 1, "alcohol O": 1}, "free_energy_kJ_per_mol": 16}, {"form": "[Cd(C₂H₇NO)₂(H₂O)₄]²⁺", "spin": "singlet", "shape": "pentagonal bipyramidal", "donors": {"amine N of C₂H₇NO": 2, "alcohol OH of C₂H₇NO": 1, "H₂O": 4}, "the_ligands'_movable_protons_are_on": {"alcohol O, bound to the centre": 1, "alcohol O": 1}, "free_energy_kJ_per_mol": 25}]}, "its_clusters_with_outer_waters": [{"hydrogen_bonds_given_to_the_outer_waters": 7, "hydrogen_bonds_taken_from_them": 4, "ωB97M-V_charge_on_them_e": 0.25, "B3LYP-D4_bonds_to_the_centre_Å": {"amine N of C₂H₇NO": [2.253, 2.281], "alcohol OH of C₂H₇NO": [2.477, 2.517], "H₂O": [2.387, 2.414]}, "ωB97M-V_chemical_potential_less_that_with_no_outer_waters_kJ_per_mol": -13.6}], "the_first_cluster's_B3LYP-D4_atoms_Å": "Cd 0.000 0.000 0.000; N -1.038 0.152 -2.026; C -1.866 -1.035 -2.312; C -1.114 -2.308 -1.969; O -0.763 -2.284 -0.579; H -1.605 1.002 -2.049; H -0.317 0.268 -2.743; H -2.777 -0.968 -1.699; H -2.170 -1.073 -3.370; H -0.196 -2.388 -2.573; H -1.751 -3.182 -2.182; N 0.385 -0.007 2.219; C -0.336 1.111 2.859; C -1.815 1.070 2.510; O -1.983 1.105 1.086; H 0.086 -0.897 2.635; H 1.390 0.076 2.382; H -0.236 1.077 3.956; H 0.107 2.055 2.508; H -2.322 1.932 2.972; H -2.271 0.147 2.901; O 2.119 -0.841 -0.706; O 0.936 2.197 -0.358; H 0.043 -2.848 -0.425; H -2.815 0.608 0.854; H 2.807 -0.540 -0.058; H 2.062 -1.819 -0.599; H 1.369 2.084 -1.240; H 0.146 2.784 -0.458; O 2.356 1.342 -2.520; H 2.312 0.460 -2.098; H 3.220 1.707 -2.217; O -3.994 -5.082 1.046; H -4.488 -5.194 0.218; H -3.386 -5.838 1.068; O 4.651 2.446 -1.386; H 5.473 1.944 -1.502; H 4.437 2.349 -0.444; O 1.613 -3.502 2.538; H 0.715 -3.208 2.818; H 2.225 -2.786 2.835; O 3.379 -1.538 3.319; H 3.031 -0.971 4.024; H 3.571 -0.926 2.568; O -4.145 -0.402 0.704; H -3.711 -1.277 0.880; H -4.476 -0.457 -0.205; O -1.459 3.464 -0.201; H -1.778 2.650 0.259; H -2.006 3.539 -0.998; O -0.879 -2.554 3.271; H -1.260 -2.801 4.126; H -1.614 -2.632 2.610; O 3.878 0.075 1.154; H 3.590 1.014 1.315; H 4.810 0.121 0.895; O -2.717 -2.644 1.257; H -3.157 -3.520 1.148; H -2.035 -2.586 0.543; O 2.830 2.514 1.556; H 2.126 2.516 0.860; H 3.340 3.326 1.417; O 1.566 -3.468 -0.115; H 1.848 -4.318 -0.484; H 1.625 -3.545 0.884"}], "run_times": ["a search by a learned potential (OrbMol-v2, with a cheap continuum), with single points by B3LYP-D4 in C-PCM water in PySCF, 3 runs (3 to 30 atoms): 18 to 650 s each on 8 vCPUs (AMD EPYC).", "relaxation of the likeliest forms by B3LYP-D4 in C-PCM water, in PySCF, 5 runs (24 to 32 atoms): 152 to 898 s each on 8 vCPUs (AMD EPYC).", "a search by a learned potential (OrbMol-v2, with a cheap continuum), with single points and forces by B3LYP-D4 in C-PCM water in PySCF, 2 runs (30 atoms): 606 to 905 s each on 8 vCPUs (AMD EPYC, Intel Xeon).", "relaxation of the likeliest forms by B3LYP-D4 in C-PCM water, in PySCF, 2 runs (3 to 11 atoms): 17 to 141 s each on 4 vCPUs (AMD EPYC, Intel Xeon).", "vibrations by B3LYP-D4 in C-PCM water, in PySCF, 2 runs (3 to 11 atoms): 5 to 93 s each on 4 vCPUs (AMD EPYC).", "def2-TZVPD single points in PySCF, in four functionals in SMD water, and in ωB97M-V also in C-PCM and a vacuum, 10 runs (3 to 29 atoms): 11 to 818 s each on 4 vCPUs (AMD EPYC, Intel Xeon).", "vibrations by B3LYP-D4 in C-PCM water, in PySCF, 6 runs (21 to 32 atoms): 366 to 1,223 s each on 16 vCPUs (AMD EPYC, Intel Xeon).", "a search for forms with more bound waters by a learned potential (OrbMol-v2, with a cheap continuum), with single points by B3LYP-D4 in C-PCM water in PySCF, 2 runs (30 to 35 atoms): 103 to 120 s each on 8 vCPUs (AMD EPYC, Intel Xeon).", "a search of outer waters by a learned potential (OrbMol-v2, with a cheap continuum), 8 runs (47 to 71 atoms): 714 to 1,869 s each on 32 vCPUs (AMD EPYC).", "relaxation with outer waters by B3LYP-D4 in C-PCM water, in PySCF, 6 runs (47 to 65 atoms): 538 to 1,435 s each on 16 vCPUs (AMD EPYC, Intel Xeon).", "def2-TZVPD single points in PySCF, in three functionals in SMD water, 5 runs (60 to 71 atoms): 943 to 3,319 s each on 32 vCPUs (AMD EPYC, Intel Xeon).", "vibrations with outer waters by B3LYP-D4 in C-PCM water, in PySCF, 9 runs (47 to 65 atoms): 1,372 to 3,036 s each on 32 vCPUs (AMD EPYC, Intel Xeon).", "def2-TZVPD single points in PySCF, in three functionals in SMD water, 3 runs (47 atoms): 525 to 558 s each on 16 vCPUs (AMD EPYC, Intel Xeon).", "a search by a learned potential (OrbMol-v2, with a cheap continuum), with single points and forces by B3LYP-D4 in C-PCM water in PySCF (38 atoms): 997 s on 16 vCPUs (AMD EPYC).", "relaxation of the likeliest forms by B3LYP-D4 in C-PCM water, in PySCF (38 atoms): 1,084 s on 16 vCPUs (AMD EPYC).", "def2-TZVPD single points in PySCF, in four functionals in SMD water, and in ωB97M-V also in C-PCM and a vacuum, 2 runs (32 to 35 atoms): 712 to 843 s each on 8 vCPUs (AMD EPYC, Intel Xeon).", "relaxation with outer waters by B3LYP-D4 in C-PCM water, in PySCF, 2 runs (68 to 71 atoms): 755 to 1,235 s each on 32 vCPUs (AMD EPYC)."]}